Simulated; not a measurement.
{"formula": "CaPdAl", "space_group": "P-62m", "property": "plasma frequency and Fermi velocity", "method": {"name": "r²SCAN", "program": "The DFT code and BoltzTraP2 26.3.1", "known_error": "In our tests on 28 metals, its plasma frequencies missed the measured ones by 13% in the median and were mostly too high, most of all in the magnets Fe and FeSn, at 1.7 and 2.6 times the measured."}, "notes": ["BoltzTraP2 interpolated the bands from 640 irreducible k-points. The sums over the Fermi surface are at 300 K, without spin–orbit coupling. The plasma frequency is Drude's, unscreened. All electrons are taken to have one mean free path λ, which isn't calculated. Correlations that make electrons heavier are left out."], "values": {"plasma_frequency_eV": 4.48, "rms_fermi_velocity_1e5_m_per_s": 6.16, "resistivity_times_mean_free_path_1e-16_ohm_m2": 16.3, "lowest_plasma_frequency_eV": 3.48, "highest_plasma_frequency_eV": 4.91, "resistivity_times_mean_free_path_along_best_axis_1e-16_ohm_m2": 14.8, "resistivity_times_mean_free_path_along_worst_axis_1e-16_ohm_m2": 20.6}, "structure": {"cell": {"a": 6.94, "c": 4.341}, "sites": [["Ca", "3f", 0.418, 0, 0], ["Pd", "1a", 0, 0, 0], ["Pd", "2d", "1/3", "2/3", 0.5], ["Al", "3g", 0.7672, 0, 0.5]], "relaxed_in": "r²SCAN", "starting_structure": "a calculated one from the Open Quantum Materials Database"}, "ground_state": {"method": "r²SCAN", "program": "dft", "energy_above_hull_meV_per_atom": 52, "magnetic_order": "none"}, "notes_on_the_results": {"notes": ["The plasma frequency is 4.91 eV in the ab plane and 3.48 along c, with a root mean square of 4.48. On their own k-mesh, these sums have 0.41 states per eV and atom at the Fermi level.", "The resistivity times λ is 14.8 × 10⁻¹⁶ Ω m² in the ab plane and 20.6 along c, with a harmonic mean of 16.3.", "The remaining notes are on the crystal's structure and ground state.", "The crystal lies 52 meV per atom above another structure of this formula, one from the Materials Project in space group Pbcm."]}, "run_times": {"this_property": ["r²SCAN single point with band energies, 2 runs (9 atoms, 324 k-points): 36 s (bands at 48 k-points) and 44 s (bands at 112 k-points) on 4 vCPUs (Intel Xeon).", "r²SCAN single point with band energies, 5 runs (9 atoms, 324 k-points): from 11 s (bands at 231 k-points) to 20 s (bands at 640 k-points) on 16 vCPUs (Intel Xeon), summing to 76 s.", "BoltzTraP2, band interpolation and Boltzmann transport, 4 runs (9 atoms, 6 bands): from 7 s (48 irreducible k-points) to 12 s (231 irreducible k-points) on 4 vCPUs (AMD EPYC), summing to 37 s.", "Together these used 28 vCPU-minutes."]}}